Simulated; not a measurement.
{"formula": "CsYMgSe3", "space_group": "Cmcm", "property": "Bader charges", "method": {"name": "r²SCAN+rVV10, with Bader's analysis of the density", "program": "our DFT code", "known_error": "In our tests on over 100 crystals, our DFT code's and VASP's mean charges of an element differed by 0.01 e in the median, and by about 0.3 e at most, in perchlorates, where our DFT code's match a calculation with all the electrons."}, "notes": ["Sites are numbered by element in the order of the structure's list, and are given only where an element's atoms differ by 0.05 e or more.", "A Bader charge is not an oxidation state: in a salt it's usually smaller, and in an alloy it also counts how the atoms share the space.", "Our own script averages the atoms' charges, and gives any maximum of the density on a bond between two like atoms of a non-metal or metalloid to those atoms.", "The remaining notes are on the crystal's structure and ground state.", "The gap in r²SCAN+rVV10 is typically 20 to 30% too narrow, by our tests."], "structure": {"cell": {"a": 4.232, "b": 15.783, "c": 11.122}, "sites": [["Cs", "4c", 0, 0.2607, 0.25], ["Y", "4a", 0, 0, 0], ["Mg", "4c", 0, 0.5409, 0.25], ["Se", "4c", 0, 0.9468, 0.25], ["Se", "8f", 0, 0.381, 0.5522]], "relaxed_in": "r²SCAN+rVV10", "starting_structure": "a calculated one from the Alexandria database"}, "values": {"mean_charges_e": {"Cs": 0.81, "Y": 1.97, "Mg": 1.63, "Se": -1.47}, "charges_of_unlike_sites_e": {"Se1": -1.52, "Se2": -1.45}, "mean_basin_volumes_Å3": {"Cs": 38.6, "Y": 15.3, "Mg": 6.3, "Se": 41.8}}, "ground_state": {"method": "r²SCAN+rVV10", "program": "our DFT code", "energy_above_hull_meV_per_atom": 12, "magnetic_order": "none"}, "repeats": [{"of": "Bader's analysis", "report": ["The program critic2 divided VASP's r²SCAN+rVV10 density of our DFT code's structure among the atoms by Bader's method.", "Bader charges, in e, as each element's mean: Cs +0.81, Y +1.96, Mg +1.58 and Se −1.45.", "Where an element's atoms differ, their charges by site are: Se1 −1.50 and Se2 −1.43."]}], "run_times": {"this_property": ["Our DFT code, r²SCAN+rVV10 single point with Bader charges (12 atoms, 120 k-points): 32 s on 4 vCPUs (AMD EPYC)."]}}